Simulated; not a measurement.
{"series": "Permittivity and gap: anatase TiO₂ with n times 1 In for Ti and 1 Cl for O, in the lowest arrangement found, stress-free", "what_changes": "the share", "about": "These values are gathered from the members' own records, and the series may have further members that aren't given here. A pair of members is compared in the methods that have both. The methods disagree on it if two put it in opposite orders, each by more than any stated margin, and it's otherwise too close to tell if one is within that margin. Signs are counted likewise. A percentage is null where the mean size is within the margin. Agreement between methods doesn't show that they're right.", "quantities": [{"quantity": "1000 over the mean static permittivity", "methods_and_checks": [{"for": ["n = 0"], "about": "DFT in VASP at 0 K, in small ordered cells, from structures that the learned potential PET-MAD proposed. Each functional has its own relaxations. A ferroelectric cell's permittivity is that of one frozen domain. So a dopant or strain that makes it more polar can lower it here, and yet raise it at room temperature, by bringing the Curie point nearer. No such permittivity has a check against measurements. Of the checks against measurements that bear on such cells, r²SCAN+rVV10 passed 1 and missed 2, as the members' records say."}, {"for": ["n = 1 in 16 formula units, Ti₁₅InO₃₁Cl", "n = 1 in 8 formula units, Ti₇InO₁₅Cl", "n = 2 in 8 formula units, Ti₆In₂O₁₄Cl₂"], "about": "DFT in VASP at 0 K, in small ordered cells, from structures that the learned potential PET-MAD proposed. Each functional has its own relaxations. A ferroelectric cell's permittivity is that of one frozen domain. So a dopant or strain that makes it more polar can lower it here, and yet raise it at room temperature, by bringing the Curie point nearer. No such permittivity has a check against measurements. Of the checks against measurements that bear on such cells, r²SCAN+rVV10 passed 1 and missed 3, as the members' records say. It missed the check of changes with doping and alloying. A doped cell is one arrangement in one shape of cell, either of which can decide the sign of a change."}], "members": [{"member": "n = 0", "r²SCAN+rVV10": 21.0, "PBEsol": 19.3, "LDA": 22.4}, {"member": "n = 1 in 16 formula units, Ti₁₅InO₃₁Cl", "note": "By formal charges, its ions' shifts give a polarisation in µC/cm² of 4.8 in r²SCAN+rVV10, 6 in PBEsol and 3.9 in the LDA. Its own record lists a doubt.", "r²SCAN+rVV10": 15.4, "PBEsol": 14.8, "LDA": 17.3}, {"member": "n = 1 in 8 formula units, Ti₇InO₁₅Cl", "note": "By formal charges, its ions' shifts give a polarisation in µC/cm² of 12.1 in r²SCAN+rVV10, 18 in PBEsol and 8.8 in the LDA. The anatase cell ends in another form in PBEsol than in r²SCAN+rVV10 and the LDA, so their values are for different structures, in which some distances differ by about 1.0 Å or more, even at one volume. Its own record lists a doubt.", "r²SCAN+rVV10": 26.5, "PBEsol": 42.1, "LDA": 21.1}, {"member": "n = 2 in 8 formula units, Ti₆In₂O₁₄Cl₂", "note": "By formal charges, its ions' shifts give a polarisation in µC/cm² of 27.6 in r²SCAN+rVV10, 28.5 in PBEsol and 27.3 in the LDA. Its own record lists a doubt.", "r²SCAN+rVV10": 60.2, "PBEsol": 60.3, "LDA": 59.7}], "agreement": {"margin": 0.6, "all methods": {"on_each_member's_sign": {"agree": 4, "disagree": 0}, "on_each_pair's_order": {"agree": 5, "disagree": 1}}, "PBEsol against r²SCAN+rVV10": {"on_each_member's_sign": {"agree": 4, "disagree": 0}, "on_each_pair's_order": {"agree": 6, "disagree": 0}, "mean_difference": 3.35, "mean_absolute_difference_as_percent_of_the_mean_size": 14.6, "mean_absolute_difference_in_changes_between_members_as_percent_of_their_mean_size": 37.6}, "LDA against r²SCAN+rVV10": {"on_each_member's_sign": {"agree": 4, "disagree": 0}, "on_each_pair's_order": {"agree": 5, "disagree": 1}, "mean_difference": -0.65, "mean_absolute_difference_as_percent_of_the_mean_size": 7.5, "mean_absolute_difference_in_changes_between_members_as_percent_of_their_mean_size": 17.0}}}, {"quantity": "the permittivity between fields of ±1 MV/cm along the most polarisable axis", "methods_and_checks": [{"for": ["n = 0"], "about": "DFT in VASP at 0 K, in small ordered cells, from structures that the learned potential PET-MAD proposed. Each functional has its own relaxations. Of the checks against measurements that bear on such cells, r²SCAN+rVV10 passed none and missed 1, as the members' records say."}, {"for": ["n = 1 in 16 formula units, Ti₁₅InO₃₁Cl", "n = 1 in 8 formula units, Ti₇InO₁₅Cl", "n = 2 in 8 formula units, Ti₆In₂O₁₄Cl₂"], "about": "DFT in VASP at 0 K, in small ordered cells, from structures that the learned potential PET-MAD proposed. Each functional has its own relaxations. Of the checks against measurements that bear on such cells, r²SCAN+rVV10 passed none and missed 1, as the members' records say. A doped cell is one arrangement in one shape of cell, either of which can decide the sign of a change."}], "members": [{"member": "n = 0", "r²SCAN+rVV10": 57.3, "PBEsol": 62.6, "LDA": 53.1}, {"member": "n = 1 in 16 formula units, Ti₁₅InO₃₁Cl", "note": "Its own record lists a doubt.", "r²SCAN+rVV10": 81.9, "PBEsol": 90.3, "LDA": 67.5}, {"member": "n = 1 in 8 formula units, Ti₇InO₁₅Cl", "note": "The anatase cell ends in another form in PBEsol than in r²SCAN+rVV10 and the LDA, so their values are for different structures, in which some distances differ by about 1.0 Å or more, even at one volume. Its own record lists a doubt.", "r²SCAN+rVV10": 52.4, "PBEsol": 33.7, "LDA": 55.6}, {"member": "n = 2 in 8 formula units, Ti₆In₂O₁₄Cl₂", "note": "Its own record lists a doubt.", "r²SCAN+rVV10": 19.9, "PBEsol": 19.5, "LDA": 20.1}], "agreement": {"margin": 2.0, "all methods": {"on_each_member's_sign": {"agree": 4, "disagree": 0}, "on_each_pair's_order": {"agree": 5, "disagree": 1}}, "PBEsol against r²SCAN+rVV10": {"on_each_member's_sign": {"agree": 4, "disagree": 0}, "on_each_pair's_order": {"agree": 6, "disagree": 0}, "mean_difference": -1.35, "mean_absolute_difference_as_percent_of_the_mean_size": 15.5, "mean_absolute_difference_in_changes_between_members_as_percent_of_their_mean_size": 45.6}, "LDA against r²SCAN+rVV10": {"on_each_member's_sign": {"agree": 4, "disagree": 0}, "on_each_pair's_order": {"agree": 5, "disagree": 1}, "mean_difference": -3.8, "mean_absolute_difference_as_percent_of_the_mean_size": 10.4, "mean_absolute_difference_in_changes_between_members_as_percent_of_their_mean_size": 30.0}}}, {"quantity": "the gap, in eV", "methods_and_checks": [{"for": ["n = 0"], "about": "DFT in VASP at 0 K, in small ordered cells, from structures that the learned potential PET-MAD proposed. Each functional has its own relaxations, but for the hybrids and any G₀W₀, which are on the r²SCAN+rVV10 structures. Of the checks against measurements that bear on such cells, HSE06 passed 1 and missed none, as the members' records say."}, {"for": ["n = 1 in 16 formula units, Ti₁₅InO₃₁Cl", "n = 1 in 8 formula units, Ti₇InO₁₅Cl", "n = 2 in 8 formula units, Ti₆In₂O₁₄Cl₂"], "about": "DFT in VASP at 0 K, in small ordered cells, from structures that the learned potential PET-MAD proposed. Each functional has its own relaxations, but for the hybrids and any G₀W₀, which are on the r²SCAN+rVV10 structures. Of the checks against measurements that bear on such cells, HSE06 passed 1 and missed none, as the members' records say. A doped cell is one arrangement in one shape of cell, either of which can decide the sign of a change."}], "members": [{"member": "n = 0", "r²SCAN+rVV10": 2.55, "PBEsol": 2.14, "LDA": 2.11, "HSE06": 3.69, "dielectric-dependent hybrid": 3.5, "G₀W₀": 3.91}, {"member": "n = 1 in 16 formula units, Ti₁₅InO₃₁Cl", "note": "Its own record lists a doubt.", "r²SCAN+rVV10": 2.55, "PBEsol": 2.15, "LDA": 2.12, "HSE06": 3.68, "dielectric-dependent hybrid": 3.54}, {"member": "n = 1 in 8 formula units, Ti₇InO₁₅Cl", "note": "The anatase cell ends in another form in PBEsol than in r²SCAN+rVV10 and the LDA, so their values are for different structures, in which some distances differ by about 1.0 Å or more, even at one volume. Its own record lists a doubt.", "r²SCAN+rVV10": 2.79, "PBEsol": 2.52, "LDA": 2.2, "HSE06": 3.94, "dielectric-dependent hybrid": 3.9}, {"member": "n = 2 in 8 formula units, Ti₆In₂O₁₄Cl₂", "note": "Its own record lists a doubt.", "r²SCAN+rVV10": 3.27, "PBEsol": 2.87, "LDA": 2.79, "HSE06": 4.47, "dielectric-dependent hybrid": 4.76}], "agreement": {"margin": 0.02, "all methods": {"on_each_member's_sign": {"agree": 4, "disagree": 0}, "on_each_pair's_order": {"agree": 5, "disagree": 0, "too_close_to_tell": 1}}, "PBEsol against r²SCAN+rVV10": {"on_each_member's_sign": {"agree": 4, "disagree": 0}, "on_each_pair's_order": {"agree": 5, "disagree": 0, "too_close_to_tell": 1}, "mean_difference": -0.37, "mean_absolute_difference_as_percent_of_the_mean_size": 13.3, "mean_absolute_difference_in_changes_between_members_as_percent_of_their_mean_size": 17.5}, "LDA against r²SCAN+rVV10": {"on_each_member's_sign": {"agree": 4, "disagree": 0}, "on_each_pair's_order": {"agree": 5, "disagree": 0, "too_close_to_tell": 1}, "mean_difference": -0.485, "mean_absolute_difference_as_percent_of_the_mean_size": 17.4, "mean_absolute_difference_in_changes_between_members_as_percent_of_their_mean_size": 21.7}, "HSE06 against r²SCAN+rVV10": {"on_each_member's_sign": {"agree": 4, "disagree": 0}, "on_each_pair's_order": {"agree": 5, "disagree": 0, "too_close_to_tell": 1}, "mean_difference": 1.16, "mean_absolute_difference_as_percent_of_the_mean_size": 41.4, "mean_absolute_difference_in_changes_between_members_as_percent_of_their_mean_size": 9.2}, "dielectric-dependent hybrid against r²SCAN+rVV10": {"on_each_member's_sign": {"agree": 4, "disagree": 0}, "on_each_pair's_order": {"agree": 5, "disagree": 0, "too_close_to_tell": 1}, "mean_difference": 1.14, "mean_absolute_difference_as_percent_of_the_mean_size": 40.7, "mean_absolute_difference_in_changes_between_members_as_percent_of_their_mean_size": 72.5}}}]}